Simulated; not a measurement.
{"formula": "Sr2GaAsTe5", "space_group": "Cmc2_1", "property": "band gap", "method": {"name": "HSE06, without phonons or spin–orbit coupling, but for the values that name the coupling", "program": "dft", "known_error": "In our tests on 150 semiconductors to which it gave 1 to 4 eV, HSE06 missed the measured gap by 0.3 eV on average, and was up to about 1 eV too narrow in ionic ones."}, "notes": ["HSE06's band edges were sought on its k-mesh, at points where the ground state's bands lie at or near their edges, and where its own levels pointed to a narrower gap. So a place that symmetry doesn't fix is usually taken from those bands, and is only rough.", "The change that spin–orbit coupling makes to the gap is from HSE06 made self-consistent with it.", "In our tests on 16 gaps under 4 eV, HSE06 with the coupling was 0.2 eV narrower than measured on average, and it can be 1 eV narrower in an ionic crystal.", "Coordinates of k are in the reciprocal axes of the conventional cell."], "values": {"band_gap_eV": 1.21, "gap_type": "indirect", "valence_top_at": "near k = (0.24, 1, 0)", "conduction_bottom_at": "Γ", "least_direct_gap_eV": 1.51, "least_direct_gap_at": "Γ", "band_gap_with_spin_orbit_eV": 1.1, "least_direct_gap_with_spin_orbit_eV": 1.32}, "structure": {"cell": {"a": 4.316, "b": 19.699, "c": 13.385}, "sites": [["Sr", "4a", 0, 0.1104, 0], ["Sr", "4a", 0, 0.1282, 0.377], ["Ga", "4a", 0, 0.4322, 0.2393], ["As", "4a", 0, 0.2173, 0.6601], ["Te", "4a", 0, 0.0496, 0.6264], ["Te", "4a", 0, 0.2782, 0.0186], ["Te", "4a", 0, 0.3075, 0.3136], ["Te", "4a", 0, 0.3521, 0.6857], ["Te", "4a", 0, 0.4984, 0.9033]], "relaxed_in": "r²SCAN+rVV10", "starting_structure": "a calculated one from the Alexandria database"}, "ground_state": {"method": "r²SCAN+rVV10", "program": "dft", "energy_above_hull_meV_per_atom": 33, "band_gap_eV": 0.93, "band_gap_with_spin_orbit_eV": 0.84, "magnetic_order": "none"}, "run_times": {"this_property": ["HSE06 single point with band energies (18 atoms, 24 k-points, bands at 6 k-points): 43 s on 32 vCPUs (AMD EPYC).", "HSE06 single point with band energies (18 atoms, 10 k-points, bands at 1 k-point): 29 s on 16 vCPUs (AMD EPYC).", "HSE06+SOC single point with band energies (18 atoms, 10 k-points, bands at 1 k-point): 96 s on 32 vCPUs (AMD EPYC).", "Together these used 82 vCPU-minutes."]}}